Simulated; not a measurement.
{"formula": "MnF3", "space_group": "C2/c", "property": "phonon spectrum", "method": {"name": "harmonic phonons by finite displacements in r²SCAN+U", "program": "The DFT code for the forces and phonopy 4.13 for the interpolation, with our own scripts for the force constants and sums", "known_error": "In our tests of r²SCAN on magnetic insulators, mostly with a U, the highest optical frequency at Γ, without any longitudinal shift, was typically 1% from the measured one and at worst 35% (17 crystals), and the entropy, which lacks the spins' part, up to 22% too low (4)."}, "notes": ["The force constants are from frozen waves at 6 distinct wavevectors, on a superlattice that is at least 10 Å across.", "The LO–TO splitting is from Born charges and ε∞ found by perturbation theory with PBEsol+U, on the crystal as relaxed in PBEsol+U, with a U of 3.9 eV on Mn, so the longitudinal modes and the highest frequency are less sure than the rest.", "The optical frequencies at Γ are without the shift of the longitudinal modes.", "The sums over the modes are given whether or not the crystal survives to each temperature, and leave out anharmonicity, thermal expansion and the spins' part.", "An instability between the calculated wavevectors could be missed, as could a weak one to a uniform strain.", "The Debye temperature is that of a Debye spectrum with the same mean frequency, and can lie far from the usual one, which rests on the sound waves.", "Wavevectors q are in the reciprocal axes of the conventional cell.", "The remaining notes are on the crystal's structure and ground state.", "In our tests on five chlorides and bromides, the gap in r²SCAN with a U was up to 1.5 eV too narrow. We have tested no fluoride, whose gap may be several eV too narrow.", "r²SCAN+U can choose the wrong magnetic order, or give one to a crystal that really has none."], "caution": "Some of these results are doubtful; see the notes after them.", "structure": {"cell": {"a": 8.902, "b": 5.048, "c": 5.516, "beta": 125.25}, "sites": [["Mn", "4c", 0.25, 0.25, 0], ["F", "4e", 0, 0.6303, 0.25], ["F", "8f", 0.1929, 0.0376, 0.2604]], "relaxed_in": "r²SCAN+U (U = 1.7 eV on Mn)", "starting_structure": "a measured one from the Crystallography Open Database"}, "values": {"has_imaginary_modes": false, "highest_frequency_cm-1": 679, "optical_frequencies_at_gamma_cm-1": [111, 114, 167, 188, 190, 190, 220, 234, 243, 257, 268, 277, 308, 313, 330, 421, 487, 523, 548, 585, 588], "highest_longitudinal_frequency_at_gamma_cm-1": 679, "frequencies_at_zone_boundary_cm-1": {"q = (1/2, 1/2, 1/2)": [74, 79, 125, 127, 144, 161, 176, 186, 195, 201, 222, 239, 257, 262, 302, 326, 350, 350, 442, 519, 521, 541, 593, 611], "q = (1, 0, 0)": [79, 88, 107, 114, 163, 167, 174, 185, 199, 202, 241, 247, 253, 262, 281, 320, 344, 465, 488, 515, 519, 519, 596, 599], "q = (1/2, 1/2, 0)": [90, 102, 111, 118, 135, 143, 174, 189, 218, 240, 255, 256, 269, 269, 279, 317, 327, 355, 449, 451, 530, 531, 631, 636], "q = (1, 0, 1/2)": [95, 95, 126, 126, 169, 169, 174, 174, 209, 209, 229, 229, 279, 279, 323, 323, 345, 345, 453, 453, 526, 526, 619, 619], "q = (0, 0, 1/2)": [105, 105, 113, 113, 161, 161, 184, 184, 215, 215, 242, 242, 283, 283, 295, 295, 336, 336, 457, 457, 528, 528, 635, 635]}, "dispersion_cm-1": {"(ζ, 0, 0)": {"ζ = 0": [0, 0, 0, 111, 114, 167, 188, 190, 190, 220, 236, 243, 268, 273, 277, 308, 322, 330, 421, 487, 548, 584, 588, 645], "ζ = 1/4*": [37, 41, 76, 116, 116, 166, 178, 188, 219, 224, 235, 238, 271, 273, 280, 317, 330, 330, 411, 490, 555, 585, 591, 633], "ζ = 1/2*": [63, 69, 108, 121, 135, 166, 177, 191, 215, 230, 232, 254, 263, 266, 292, 329, 340, 359, 411, 495, 563, 577, 596, 611], "ζ = 3/4*": [75, 83, 110, 119, 158, 166, 170, 197, 200, 217, 237, 251, 254, 262, 288, 323, 344, 420, 462, 494, 544, 553, 597, 602], "ζ = 1": [79, 88, 107, 114, 163, 167, 174, 185, 199, 202, 241, 247, 253, 262, 281, 320, 344, 465, 488, 515, 519, 519, 596, 599]}, "(0, ζ, 0)": {"ζ = 0": [0, 0, 0, 111, 114, 167, 188, 190, 190, 220, 234, 257, 268, 277, 277, 308, 313, 333, 427, 487, 523, 548, 585, 679], "ζ = 1/4*": [9, 48, 53, 118, 122, 162, 180, 190, 206, 231, 231, 259, 270, 276, 277, 308, 317, 317, 432, 500, 522, 539, 597, 663], "ζ = 1/2*": [52, 98, 102, 126, 139, 145, 167, 191, 201, 232, 249, 260, 262, 263, 279, 294, 320, 371, 443, 514, 520, 529, 615, 628], "ζ = 3/4*": [94, 97, 100, 122, 147, 155, 170, 187, 196, 221, 247, 251, 259, 262, 283, 299, 336, 454, 457, 504, 523, 523, 603, 614], "ζ = 1": [79, 88, 107, 114, 163, 167, 174, 185, 199, 202, 241, 247, 253, 262, 281, 320, 344, 465, 488, 515, 519, 519, 596, 599]}, "(0, 0, ζ)": {"ζ = 0": [0, 0, 0, 111, 114, 169, 188, 190, 190, 220, 237, 243, 268, 277, 284, 308, 321, 330, 421, 487, 545, 548, 588, 666], "ζ = 1/8*": [34, 37, 50, 113, 118, 170, 178, 189, 209, 219, 238, 243, 266, 282, 286, 308, 317, 329, 420, 491, 539, 547, 592, 664], "ζ = 1/4*": [66, 68, 93, 118, 127, 172, 172, 193, 210, 221, 240, 254, 260, 289, 295, 306, 315, 329, 418, 500, 523, 544, 604, 658], "ζ = 3/8*": [90, 93, 111, 120, 143, 168, 176, 198, 203, 221, 241, 249, 271, 288, 296, 299, 326, 337, 428, 491, 517, 538, 619, 648], "ζ = 1/2": [105, 105, 113, 113, 161, 161, 184, 184, 215, 215, 242, 242, 283, 283, 295, 295, 336, 336, 457, 457, 528, 528, 635, 635]}}, "density_of_states": {"bin_width_cm-1": 40, "percent_of_modes": [0, 3, 10, 10, 12, 10, 13, 8, 7, 1, 3, 3, 4, 6, 2, 6, 1]}, "mean_frequency_cm-1": 293, "mean_frequency_by_element_cm-1": {"Mn": 301, "F": 291}, "debye_temperature_of_the_mean_frequency_K": 563, "widest_gap_cm-1": 0, "zero_point_energy_meV_per_atom": 54.5, "vibrational_free_energy_meV_per_atom": {"50 K": 54, "100 K": 52, "200 K": 41, "298 K": 22, "600 K": -77, "1000 K": -264}, "vibrational_entropy_J_per_K_mol_atoms": {"50 K": 1.5, "100 K": 5.9, "200 K": 15.3, "298 K": 22.9, "600 K": 38.6, "1000 K": 50.9}, "isochoric_heat_capacity_J_per_K_mol_atoms": {"50 K": 3.4, "100 K": 9.7, "200 K": 17.3, "298 K": 20.6, "600 K": 23.7, "1000 K": 24.5}, "isochoric_specific_heat_at_298_K_J_per_g_K": 0.738, "mean_on_site_force_constant_N_per_m": {"Mn": 388, "F": 123}, "rms_displacement_along_one_axis_at_298_K_Å": null, "rms_displacement_along_one_axis_at_0_K_Å": null, "rms_displacement_by_axis_at_298_K_Å": null}, "measured": ["Measured: heat capacity 91 J/(mol K), or 22.8 J/(K·mol of atoms) (298 K).", "Measured: heat capacity 91 J/(mol K) (298 K).", "Measured: standard entropy 97.1 J/(mol K), or 24.3 J/(K·mol of atoms) (298 K).", "Measured: standard entropy 97.1 J/(mol K) (298 K).", "Measured: standard entropy 24.3 J/(K·mol of atoms) (298 K)."], "ground_state": {"method": "r²SCAN+U", "program": "dft", "energy_above_hull_meV_per_atom": 0, "magnetic_order": "ferromagnetic"}, "notes_on_the_results": {"notes": ["No mode is imaginary at the wavevectors that were calculated. Between them the interpolation dips to 7i cm⁻¹ in a few modes, which is probably its own error.", "The zone's boundary is listed only where a wave doubles the cell. The softest mode there has 53% of its kinetic energy on Mn and 47% on F. F moves furthest.", "The spectrum has no gap wider than 6 cm⁻¹.", "The displacements are unsettled and may be far off, and the sums at 50 to 200 K are less sure than the rest, since they rest on the longest waves, which the interpolation makes too soft.", "The forces are those of its calculated ferromagnetic order at 0 K.", "The dispersion's lines are in the reciprocal axes of the conventional cell, and run from Γ up to the wave that doubles the primitive cell. A point with * is interpolated, which is least sure for the lowest branches, and can make a real mode imaginary. At ζ = 0 the longitudinal modes have their shift for that direction. Here the interpolation may well make the lowest modes too soft.", "The remaining notes are on the crystal's structure and ground state.", "The gap depends on the magnetic order: on the k-points of the final runs in r²SCAN+U, an order with opposed spins at +7.9 meV per Mn has a gap about 1.0 eV wider than the given order's."]}, "run_times": {"this_property": ["r²SCAN+U single point, 64 runs (spin-polarised): from 14 s (8 atoms, 8×8×8 k-mesh) to 56 s (16 atoms, 256 k-points) on 16 vCPUs (AMD EPYC), summing to 38 min.", "PBEsol+U single point, 5 runs (8 atoms, spin-polarised): from 6 s (100 k-points) to 18 s (384 k-points) on 4 vCPUs (AMD EPYC), summing to 45 s.", "PBEsol+U search for the lowest filling of the orbitals, 2 runs (8 atoms, 3×3×3 k-mesh, spin-polarised, light settings): 3 to 4 s each on 4 vCPUs (AMD EPYC).", "PBEsol+U relaxation (8 atoms, 180 k-points, spin-polarised, 9 steps): 14 s on 16 vCPUs (AMD EPYC).", "PBEsol+U single point with band energies (8 atoms, 384 k-points, bands at 342 k-points, spin-polarised): 13 s on 16 vCPUs (AMD EPYC).", "PBEsol+U single point with band energies (8 atoms, 384 k-points, bands at 32 k-points, spin-polarised): 17 s on 4 vCPUs (AMD EPYC).", "PBEsol+U DFPT permittivity and Born charges with their ground state (8 atoms, 384 k-points, 384-point k-mesh for the field's response in a reduced basis, 1,024-point k-mesh for the sum of the electric susceptibility, spin-polarised): 3.3 min on 16 vCPUs (AMD EPYC).", "phonopy, phonon spectrum and thermal properties from given force constants (8 atoms): 3 s on 4 vCPUs (Intel Xeon).", "phonopy, phonon density of states from given force constants (8 atoms): 2 s on 4 vCPUs (Intel Xeon).", "phonopy, phonon dispersion from given force constants (8 atoms): 1 s on 4 vCPUs (Intel Xeon).", "Together these used 11 vCPU-hours."]}}